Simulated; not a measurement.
{"formula": "In3Sn2", "space_group": "R-3m", "property": "relaxed structure and formation energy", "method": {"name": "r²SCAN", "program": "dft", "known_error": "On alloys and other crystals with few anions or none in our tests, it missed measured formation enthalpies by 0.05 eV per atom and volumes by 1.5% on average. Its competing phases and elements may have used any of our builds. Put on one zero, their energies agreed within 0.13 meV per atom in nine of ten, but about one magnetic run in fifty ended in another state."}, "notes": ["A learned potential took the relaxation's first steps, and DFT finished it. No distortion of lower symmetry was looked for, except any that an order of spins or orbitals brings, so the crystal may be unstable against one.", "The hull is built from a list of measured and predicted phases of these elements, in the same method. Most of those were relaxed by a learned potential and then loosely by DFT, which in a few left the potential's cell as it was.", "The states at the Fermi level are averaged over about 0.1 eV.", "A label such as In1 counts that element's sites, in the structure's order.", "The formation energy is relative to tetragonal In and grey Sn.", "Our list of phases has no other structure of this formula, so none was compared.", "r²SCAN puts grey tin, the reference for Sn, about 0.1 eV per atom too far below white tin, the metal (against the real difference in Mehl et al., arXiv:2010.07168). So a metal's formation energy can be about 0.1 eV too high for each Sn atom, as our fit to measured intermetallics also finds, with a wide scatter. That changes its energy above the hull only where elemental Sn is a competing phase."], "structure": {"cell": {"a": 3.342, "c": 41.536}, "sites": [["In", "3a", 0, 0, 0], ["In", "6c", 0, 0, 0.4], ["Sn", "6c", 0, 0, 0.1996]], "relaxed_in": "r²SCAN", "before_relaxation": {"source": "a calculated one from the Alexandria database", "space_group": "R-3m", "cell": {"a": 3.404, "c": 41.139}, "sites": [["In", "3a", 0, 0, 0], ["In", "6c", 0, 0, 0.4], ["Sn", "6c", 0, 0, 0.1995]]}}, "values": {"formation_energy_eV_per_atom": 0.099, "energy_above_hull_meV_per_atom": 111, "cohesive_energy_eV_per_atom": 2.64, "band_gap_eV": 0.0, "states_at_fermi_level_per_eV_per_atom": 0.49, "unenhanced_sommerfeld_coefficient_mJ_per_K2_per_mol_of_atoms": 1.16, "density_g_per_cm3": 7.21, "volume_Å3_per_atom": 26.79, "magnetic_order": "none", "formation_energy_with_spin_orbit_eV_per_atom": 0.102, "band_gap_with_spin_orbit_eV": 0.0, "states_at_fermi_level_with_spin_orbit_per_eV_per_atom": 0.49, "dimensions_of_bonding": 3, "is_polar": false, "nearest_neighbours_Å": {"In–In": 3.34, "Sn–Sn": 3.34}, "neighbours": {"In1": "12 In (6 at 3.34 and 6 at 3.38 Å) [cuboctahedron]", "In2": "9 In (6 at 3.34 and 3 at 3.38 Å) and 3 Sn at 3.39 Å [cuboctahedron]", "Sn": "9 Sn (6 at 3.34 and 3 at 3.35 Å) and 3 In at 3.39 Å [cuboctahedron]"}, "lowest_mixture_of_other_formulas": [{"formula": "In", "space_group": "Cmce", "share_of_atoms": 0.6, "formation_energy_eV_per_atom": -0.019, "lies_below_the_elements_reference": true, "structure_is_by_analogy": true}, {"formula": "Sn", "share_of_atoms": 0.4}], "energy_above_that_mixture_meV_per_atom": 111}, "notes_on_the_results": {"notes": ["The values with spin–orbit coupling rest on a further run, with no atom moved. All the others leave it out. The coupling's change in the states at the Fermi level is only rough, above all near a band's edge, since its tetrahedra aren't corrected for the bands' curvature.", "The relaxed crystal is itself among the listed phases, one from Alexandria.", "No lower state came from starting with parallel or opposed spins."]}, "run_times": {"relaxation_and_ground_state": ["The learned potential PET-MAD, first guess at the structure, which DFT may not use (5 atoms): 17 s on 4 vCPUs (AMD EPYC).", "r²SCAN single point, 7 runs: from 10 s (5 atoms, 242 k-points, light settings) to 28 s (5 atoms, 242 k-points, spin-polarised, light settings) on 4 vCPUs (Intel Xeon), summing to 1.9 min.", "r²SCAN single point, 2 runs (10 atoms, 196 k-points, spin-polarised, light settings): 5 to 21 s each on 16 vCPUs.", "r²SCAN relaxation (5 atoms, 361 k-points, 10 steps): 45 s on 4 vCPUs (Intel Xeon).", "r²SCAN relaxation (5 atoms, 675 k-points, 8 steps): 19 s on 16 vCPUs (Intel Xeon).", "r²SCAN single point with band energies (5 atoms, 361 k-points, bands at 165 k-points): 36 s on 4 vCPUs (Intel Xeon).", "r²SCAN single point with density of states (5 atoms, 169 k-points, 1,352-point k-mesh for the density of states): 25 s on 4 vCPUs (Intel Xeon).", "r²SCAN+SOC single point with density of states (5 atoms, 169 k-points, 1,352-point k-mesh for the density of states): 10 s on 16 vCPUs (AMD EPYC).", "Together these used 31 vCPU-minutes."]}}